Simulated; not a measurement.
{"formula": "SrCaNiF6", "space_group": "P-31c", "property": "electric field gradients and quadrupole couplings", "method": {"name": "r²SCAN+U (U = 2.4 eV on Ni)", "program": "our DFT code", "known_error": "In our tests on 74 crystals, none a known magnet or with a U, 83 quadrupole couplings lay typically 10% from the measured ones, but small ones can be far off, and in four salts with nearly degenerate d orbitals Fe's Mössbauer splittings were mostly 1.6 to 3 times too large."}, "notes": ["The gradients are for atoms at rest. Vzz is the tensor's principal value of largest size. A coupling is the size of eQVzz/h, for the isotope's tabulated quadrupole moment Q (Stone, IAEA, INDC(NDS)-0833, 2021).", "The gradient at Ni is less sure than the known error says. In our repeats of gradients over 0.3 × 10²¹ V/m² that passed our other checks, our DFT code's and VASP's sizes differed by over a quarter at 17 of 48 sites of Ni and 12 of 44 of Ir, against 4% of all others.", "The gradients are those of the magnetic state, whose order, uneven filling of the orbitals or slight distortion can give a site a gradient or an asymmetry that the structure's symmetry forbids. Where it makes a site's atoms differ, the largest is given. An NQR line leaves out the hyperfine field of that order, which would split it.", "The remaining notes are on the crystal's structure and ground state.", "In our tests on five chlorides and bromides, the gap in r²SCAN with a U was up to 1.5 eV too narrow. We have tested no fluoride, whose gap may be several eV too narrow.", "r²SCAN+U can choose the wrong magnetic order, or give one to a crystal that really has none."], "caution": "The crystal's structure or ground state is in some doubt; see the notes after the results.", "values": {"sites": {"Sr": {"Vzz_1e21_V_per_m2": -0.76, "asymmetry": 0.0, "isotope": "87Sr", "quadrupole_coupling_size_MHz": 5.57, "highest_NQR_line_MHz": 0.928}, "Ca": {"Vzz_1e21_V_per_m2": 2.42, "asymmetry": 0.0, "Vzz_axis": "along c", "isotope": "43Ca", "quadrupole_coupling_size_MHz": 2.38, "highest_NQR_line_MHz": 0.511}, "Ni": {"Vzz_1e21_V_per_m2": 0.057, "asymmetry": 0.0, "isotope": "61Ni", "quadrupole_coupling_size_MHz": 0.223, "highest_NQR_line_MHz": 0.111}, "F": {"Vzz_1e21_V_per_m2": 5.41, "asymmetry": 0.43}}}, "structure": {"cell": {"a": 5.57, "c": 10.249}, "sites": [["Sr", "2b", 0, 0, 0], ["Ca", "2c", "1/3", "2/3", 0.25], ["Ni", "2d", "2/3", "1/3", 0.25], ["F", "12i", 0.0311, 0.3689, 0.6397]], "relaxed_in": "r²SCAN+U (U = 2.4 eV on Ni)", "starting_structure": "a calculated one from the Alexandria database"}, "ground_state": {"method": "r²SCAN+U", "program": "our DFT code", "energy_above_hull_meV_per_atom": 71, "magnetic_order": "ferromagnetic", "kind_of_order_is_decided_in_this_method": false}, "notes_on_the_results": {"notes": ["The remaining notes are on the crystal's structure and ground state.", "The magnetic order is undecided, since the lowest states are too close to rank with confidence."]}, "run_times": {"this_property": ["Our DFT code, r²SCAN+U single point with electric field gradients (18 atoms, 196 k-points, spin-polarised): 18 s on 16 vCPUs (AMD EPYC)."]}}